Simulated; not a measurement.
{"film": "amorphous Ge₂As₃Se₅", "guest": "Sr", "charge": "0", "method": "Plane-wave PAW DFT in our DFT code, at Γ, in fixed periodic cells with one added atom of the guest. Many starts were proposed by a learned potential, and r²SCAN found every structure here, with a cutoff of 330 eV, coarse grids and a held total spin. Energies are single points at those structures, with a free spin and the program's search for lower electronic states, in r²SCAN, r²SCAN+rVV10 and PBEsol at 570 eV, and in HSE06 and DD-PBE0 at 510 eV. (The cutoffs are smooth, and the program's warnings quote their upper ends, 10% higher.) Another method may prefer another site, spin or path than r²SCAN's. DD-PBE0 is PBE0 with 1/ε∞ of exact exchange, here 0.14. A full shell with a wide gap was tested for a magnetic state only in r²SCAN. There is no spin–orbit coupling, and no thermal or zero-point term. A cell's highest filled and lowest empty Kohn–Sham levels are given where they lie at the guest, shifted for its images, which can put them outside the gap.", "cells": "The film is modelled by 6 periodic cells, with no surface, which were chosen from 10 for a low energy and a wide gap. First a learned NEP potential quenched them from the melt at a median rate of about 0.5 K/ps under 0.3 GPa, and the learned PET-MAD-S 1.6 annealed those. r²SCAN, in an earlier build of our DFT code, then aged each by keeping whichever of over 100 local disturbances lowered it, and r²SCAN+rVV10 relaxed it to zero stress. This record uses 2 of them.", "check_against_measurements": "This film and charge haven't been checked. In the method's main check, which it missed, singly charged ions' barriers in SiO₂ and As₂Se₃ were about a quarter too low. Six looser comparisons were from 56% too low to 31% too high, and four disputed or doubtful measurements were missed by factors of 2 to 9.", "known_errors": "Cells' barriers scatter by a median 21% of their mean. A missed chain leaves a barrier too high, and a missed site too low. Searched twice as hard from another seed, 11 barriers under 2.8 eV moved by a mean of 7% (37% at worst). Higher ones are usually too high: 11 moved by a mean of 12% (39% at worst), mostly downwards. The RPA, at r²SCAN's structures, differed from 113 full shells' barriers by a mean of 4%, and VASP's r²SCAN from 14 barriers by 1%. In cells four times as large, 9 barriers at charge +1 moved by a mean of 1.4%, and 3 other saddles weren't found again. Real films have rarer and deeper traps, and other defects, than a few small cells do.", "film_alone": {"atoms_in_a_cell": {"As": 30, "Ge": 20, "Se": 50}, "density_g_per_cm3": 4.48, "r²SCAN_permittivity_at_Γ_as_a_median_of_three_cells": {"static": 9.21, "optical": 6.99}, "gap_at_Γ_eV": {"r²SCAN": 1.32, "r²SCAN+rVV10": 1.31, "PBEsol": 1.06, "HSE06": 1.78, "DD-PBE0": 1.85}, "flaws_summed_over_these_cells": {"As with 4 bonds": 1, "Ge with 3 bonds": 2, "Ge with 2 bonds": 2, "Se with 3 bonds": 3, "Se with 1 bonds": 2}}, "definitions": "A cell's barrier is the highest top on the lowest chain of hops found that takes the guest from its lowest site to a site at least 10 Å away, and counts from the lowest site. The search, in r²SCAN, pulled the guest from the low sites in many directions, ran elastic bands between some of them, converged the saddles that mattered, and relaxed to both sides of each. The other methods were run only at the first site and r²SCAN's one or two highest tops, so they can miss their own highest. It's that atom's own barrier, with no field and no other defect. The charge is the whole cell's, and the barrier has no correction for its images. The film's strain energy is that of its atoms as they stand, with the guest taken away, over the untouched film. Its lasting change compares the last site with the first, each emptied and relaxed. Two of the film's atoms count as bonded up to 0.33 Å over their covalent radii's sum, unless both are Si, Ge, B or P and they share two or more N, O or C neighbours. A bond is listed as broken or made only if their distance also changes by over 0.5 Å, and a metal's contacts with metals, Si or Ge aren't listed.", "this_charge's_mean_energy_over_the_stablest_at_mid-gap_eV": {"r²SCAN": 0.0, "HSE06": 0.0}, "mean_barrier_eV": {"r²SCAN": 1.82, "r²SCAN+rVV10": 1.84, "PBEsol": 1.5, "HSE06": 1.8, "DD-PBE0": 1.75}, "methods_spread_percent_of_r²SCAN's": 19, "methods_agree_on_the_cells'_order": true, "rates": {"about": "log₁₀ of the rate a second of such a move, from each method's mean barrier, with an assumed prefactor of 10¹³ a second, no field, and the film and the charge unchanged. An error of 0.2 eV is 1.5 powers of ten at 400 °C.", "100 °C": {"r²SCAN": -11.6, "r²SCAN+rVV10": -11.9, "PBEsol": -7.3, "HSE06": -11.3, "DD-PBE0": -10.6, "r²SCAN's_slowest_and_fastest_cells": [-11.8, -11.4]}, "400 °C": {"r²SCAN": -0.6, "r²SCAN+rVV10": -0.8, "PBEsol": 1.8, "HSE06": -0.5, "DD-PBE0": -0.1, "r²SCAN's_slowest_and_fastest_cells": [-0.8, -0.5]}}, "by_cell": {"cell 1": {"search": "112 pulls and 6 bands met 87 sites and 18 converged saddles, in 9,291 force calls, of which the last 4,244 gained little or nothing.", "barrier_eV": {"r²SCAN": 1.81, "r²SCAN+rVV10": 1.84, "PBEsol": 1.42, "HSE06": 1.73, "DD-PBE0": 1.7}, "r²SCAN": {"lowest_site": {"film's_bonds_changed": {"broken": {"As–Se": 2}, "made": {"As–As": 1}}, "neighbours_Å": "Se 3.06, Se 3.18, Se 3.21, Se 3.21, Se 3.51, Se 3.55, Se 3.58, As 3.71", "guest's_Bader_charge_e": 1.56, "cell's_moment_μB": 0, "film's_strain_energy_eV": 2.07, "atoms_within_3.6_Å_of_the_guest_xyz": "Se -2.36 1.64 -1.05; Se 2.22 -1.26 1.90; Se 2.65 1.67 -0.69; Se -0.58 -3.15 0.07; Se 0.43 3.01 1.76; Se -0.45 0.34 3.50; Se 0.63 1.11 -3.34"}, "highest_top": {"distance_from_the_lowest_site_Å": 8.5, "film's_bonds_changed_since_then": {"broken": {"As–Se": 1}, "made": {"As–Se": 1}}, "neighbours_Å": "Se 2.83, Se 3.09, Se 3.14, Ge 3.18, Se 3.19, Se 3.21, Ge 3.36, Ge 3.44, Se 3.46, As 3.59, Se 3.66", "guest's_Bader_charge_e": 1.5, "cell's_moment_μB": 0, "film's_strain_energy_eV": 2.98, "atoms_within_3.6_Å_of_the_guest_xyz": "Se 1.43 -1.77 -1.69; Se -2.63 1.62 0.21; Se -1.70 -1.49 2.19; Ge -1.88 0.88 2.41; Se 0.41 2.22 -2.26; Se 1.82 -2.00 1.74; Ge -0.96 3.16 -0.61; Ge 2.37 2.41 -0.62; Se 0.61 3.21 1.14; As 0.43 1.18 3.37"}, "hops": [{"top_eV": 1.73, "neighbours_at_the_top_Å": "Se 2.85, Se 2.95, Se 3.09, Se 3.14, Ge 3.40, As 3.61", "next_site_eV": 0.96, "neighbours_there_Å": "Se 3.01, Se 3.04, Se 3.08, Se 3.23, Se 3.25, As 3.52, Se 3.59, Se 3.62", "guest_moves_Å": 6.0, "film's_largest_move_Å": 0.7, "lesser_sites_passed": 1}, {"top_eV": 1.35, "top_is": "the highest point of a pull or a band, as no saddle converged", "neighbours_at_the_top_Å": "Se 2.95, Se 2.99, Se 3.08, Se 3.09, Se 3.49, As 3.58", "next_site_eV": 0.66, "neighbours_there_Å": "Se 3.05, Se 3.05, Se 3.16, Se 3.23, Se 3.28, As 3.50, Se 3.65", "guest_moves_Å": 0.5, "film's_largest_move_Å": 1.1}, {"top_eV": 1.14, "top_is": "the highest point of a pull or a band, as no saddle converged", "neighbours_at_the_top_Å": "Se 2.98, Se 3.08, Se 3.10, Se 3.13, Se 3.21, As 3.24, Ge 3.49", "next_site_eV": 0.98, "neighbours_there_Å": "Se 3.05, Se 3.08, Se 3.12, Se 3.13, Se 3.13, As 3.14, Se 3.26", "guest_moves_Å": 2.7, "film's_largest_move_Å": 1.8}, {"top_eV": 1.81, "neighbours_at_the_top_Å": "Se 2.83, Se 3.09, Se 3.14, Ge 3.18, Se 3.19, Se 3.21, Ge 3.36, Ge 3.44, Se 3.46, As 3.59, Se 3.66", "next_site_eV": 1.12, "neighbours_there_Å": "Se 2.99, Ge 3.04, Se 3.09, Se 3.17, Se 3.22, Se 3.37, Se 3.41", "guest_moves_Å": 3.8, "film's_largest_move_Å": 2.1}, {"top_eV": 1.57, "neighbours_at_the_top_Å": "Ge 2.99, As 3.01, Se 3.04, Se 3.10, As 3.10, Se 3.25, Se 3.44, Se 3.68", "next_site_eV": 1.52, "neighbours_there_Å": "Se 3.02, Ge 3.03, As 3.06, Se 3.08, As 3.13, Se 3.21, Se 3.29, Se 3.59", "guest_moves_Å": 2.6, "film's_largest_move_Å": 1.4, "lesser_sites_passed": 1}], "film's_bonds_changed_at_the_end": {"broken": {"Ge–Se": 1}, "made": {"As–Se": 1, "Ge–Se": 1}}, "lasting_change_in_the_film_eV": 0.0}}, "cell 2": {"search": "104 pulls and 1 bands met 75 sites and 15 converged saddles, in 8,346 force calls, of which the last 4,286 gained little or nothing.", "barrier_eV": {"r²SCAN": 1.84, "r²SCAN+rVV10": 1.83, "PBEsol": 1.58, "HSE06": 1.88, "DD-PBE0": 1.81}, "r²SCAN": {"lowest_site": {"film's_bonds_changed": {"broken": {"Se–Se": 1}}, "neighbours_Å": "Se 3.07, Se 3.14, Se 3.27, Se 3.39, Se 3.40, Ge 3.49, Se 3.54, Se 3.54, As 3.56, Se 3.59", "guest's_Bader_charge_e": 1.54, "cell's_moment_μB": 0, "film's_strain_energy_eV": 1.84, "atoms_within_3.6_Å_of_the_guest_xyz": "Se 0.69 0.29 -2.98; Se 1.86 -2.45 -0.64; Se -2.39 -1.75 -1.40; Se 0.57 2.55 2.16; Se -2.55 1.52 -1.67; Ge 3.21 -1.20 0.68; Se 2.05 -0.88 2.75; Se -0.82 -2.89 1.89; As 0.52 2.98 -1.88; As -1.63 -0.18 -3.19; Se 3.39 1.17 0.14"}, "highest_top": {"distance_from_the_lowest_site_Å": 5.3, "film's_bonds_changed_since_then": {"broken": {"As–Se": 1}}, "neighbours_Å": "Se 2.99, Se 3.07, Se 3.10, As 3.14, Ge 3.43, Se 3.54", "guest's_Bader_charge_e": 1.56, "cell's_moment_μB": 0, "film's_strain_energy_eV": 2.13, "atoms_within_3.6_Å_of_the_guest_xyz": "Se -0.66 -0.38 2.89; Se -0.92 0.96 -2.76; Se 2.51 -1.65 0.74; As -0.02 -3.06 -0.71; Ge -2.24 2.28 -1.23; Se -0.73 3.46 0.20"}, "hops": [{"top_eV": 1.1, "top_is": "the highest point of a pull or a band, as no saddle converged", "neighbours_at_the_top_Å": "Se 2.89, Se 2.92, Se 3.14, As 3.29, Se 3.33, Ge 3.37, As 3.55", "next_site_eV": 0.94, "neighbours_there_Å": "Se 2.92, Se 2.98, Se 3.08, As 3.16, As 3.27, Se 3.29, Ge 3.49", "guest_moves_Å": 3.5, "film's_largest_move_Å": 1.0}, {"top_eV": 1.84, "neighbours_at_the_top_Å": "Se 2.99, Se 3.07, Se 3.10, As 3.14, Ge 3.43, Se 3.54", "next_site_eV": 1.31, "neighbours_there_Å": "Se 3.08, Se 3.19, Se 3.22, Se 3.25, As 3.30, Se 3.39, Se 3.74", "guest_moves_Å": 4.3, "film's_largest_move_Å": 0.9}, {"top_eV": 1.63, "neighbours_at_the_top_Å": "Se 3.05, Se 3.20, Se 3.30, As 3.30, As 3.43, Se 3.60, Se 3.62, Se 3.69", "next_site_eV": 1.33, "neighbours_there_Å": "Se 2.99, Se 3.07, Se 3.07, As 3.08, Se 3.16, As 3.26, Se 3.27", "guest_moves_Å": 4.3, "film's_largest_move_Å": 0.8, "lesser_sites_passed": 1}, {"top_eV": 1.71, "neighbours_at_the_top_Å": "Se 2.98, Se 3.10, As 3.11, Se 3.42, Se 3.68, As 3.68, Se 3.74", "next_site_eV": 1.04, "neighbours_there_Å": "Se 2.97, As 3.16, Se 3.18, Se 3.19, Se 3.20, Se 3.27, As 3.29", "guest_moves_Å": 2.7, "film's_largest_move_Å": 2.0}, {"top_eV": 1.59, "neighbours_at_the_top_Å": "Se 2.89, Se 3.06, Se 3.12, Se 3.14, Se 3.14, Ge 3.33, Se 3.44", "next_site_eV": 1.57, "neighbours_there_Å": "Se 2.93, Se 3.13, Se 3.17, Se 3.19, Se 3.20, Se 3.23, Ge 3.32, Se 3.68", "guest_moves_Å": 3.2, "film's_largest_move_Å": 0.9, "lesser_sites_passed": 3}], "film's_bonds_changed_at_the_end": {"broken": {"As–Se": 2}, "made": {"As–Se": 1}}, "lasting_change_in_the_film_eV": 0.78}}}, "doubts": ["Some of these results are doubtful; see the notes after them."], "notes_on_the_results": {"doubts": ["At the lowest site in cell 1, the guest binds to or undoes a flaw of the cell's own (Ge with 2 bonds), which may hold some of the charge, and may be rarer in a real film.", "In cell 2 the guest leaves the film damaged, so a lower way probably exists, which may be a collective one."]}, "run_times": ["further relaxations at one charge, in r²SCAN at the searches' cutoff, in our DFT code, 2 runs (101 atoms): 150 to 154 s each on one H100.", "a stretch of the search for hops, in r²SCAN at the searches' cutoff, in our DFT code, 2 runs (101 atoms): 930 to 1,080 s each on one H100.", "bands that could complete a lower chain, in r²SCAN at the searches' cutoff, in our DFT code (101 atoms): 20 s on one H100.", "single points in r²SCAN, with the search for lower states, in our DFT code, 7 runs (100 to 101 atoms): 416 to 4,287 s each on 8 vCPUs (AMD EPYC 9755).", "single points in r²SCAN, then r²SCAN+rVV10, then PBEsol, with the search for lower states, in our DFT code, 6 runs (101 atoms): 420 to 612 s each on 8 vCPUs (AMD EPYC 9755).", "single points in HSE06, then DD-PBE0, with the search for lower states, in our DFT code, 6 runs (101 atoms): 45 to 64 s each on one H100.", "relaxations of the film with the guest taken out, in r²SCAN at the searches' cutoff, in our DFT code, 2 runs (100 atoms): 819 to 2,086 s each on 4 vCPUs (AMD EPYC 9755)."]}